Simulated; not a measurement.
{"property": "hyperfine couplings of a paramagnetic defect, as ESR and ENDOR would see them", "host": "diamond", "formula": "C", "defect": "As on a site of C next to N on a site of C", "symbol": "As_C–N_C", "charge": 1, "spin_S": "1/2", "method": "Every coupling is calculated by DFT, and not measured, in the plane-wave PAW program VASP 6.6.1 (a patched build), with the tensors as in Szász, Hornos, Marsman and Gali (Phys. Rev. B 88, 075202). Each is under its method's name: the screened hybrid HSE06; DD-PBE0, an unscreened hybrid with a share of 1/ε∞ = 0.173 of exact exchange (with ε∞ from r²SCAN in our DFT code); the meta-GGA r²SCAN; or the GGA PBEsol. With less exact exchange a trapped carrier tends to spread further. The cell has 216 sites, on r²SCAN's lattice from our DFT code, with the Γ point alone, a cutoff of 400 eV and the PAW files As_GW, C and N. The starting structure and the spin came from an earlier search over sites, shapes and spins, in r²SCAN and HSE06 in our DFT code. HSE06 relaxed it at that spin, aiming at forces under 0.05 eV/Å. Each method was then made self-consistent at that one structure and spin, from HSE06's orbitals. The contact term includes VASP's perturbative term for the core's polarisation at C and N, which VASP finds with a GGA's potential in every method. It leaves out the frozen core's polarisation at As. The calculation is scalar-relativistic, with no spin–orbit coupling, and so has no g shift and no orbital term. It has no vibrations either. Nuclear spins, moments and abundances are from EasySpin's table, after Stone (IAEA INDC(NDS)-0658 and 0650).", "lab_check": "For nuclei other than transition-metal guests' own, the method passed its check against 73 measured couplings of 45 centres: HSE06's median error in a coupling's size was 7%, with 65 within 30%. DD-PBE0's was 7%, r²SCAN's 10% and PBEsol's 19%. HSE06's median error in 16 measured quadrupole couplings' sizes was 8%, and 58 of 71 centres had the point group of their source's model. Signs weren't checked, and many of the measured values were read from abstracts or from others' tables. Another 8 measured centres have no finished calculation.", "known_error": "In tests in HSE06 on a few centres, the largest coupling of the atom with the most spin changed by up to 7% in a cell twice as large (5 centres, in SiC, AlN, Si₃N₄ and HfO₂), by up to 3% with a higher cutoff and finer grids (9 centres), and by under 1% when relaxed further (10). In the first two of those tests, weaker couplings changed by up to 11% and 6%. All of those were at the Γ point. For five more centres in smaller cells of InGaZnO₄, In₂O₃ and ZnO, three of them at a mean-value point, the higher cutoff and finer grids changed none by over 4%. In narrower gaps the spin reaches further, and the errors are larger: for Se⁺ in Si, in PBEsol, 512 sites on a mesh changed the nearest Si's coupling by about 20%, and a weaker one by over a factor of two. Each PAW file was tested on a few small radicals or free ions, against all-electron X2C in PySCF in the same functional, with the coupling's operator by our own code. Each isotope below has VASP's error in a for the worst test with s-like spin, and for the worst with pure p or d spin, whose a comes from polarisation alone, where there was such a test. Those errors are percentages of the all-electron HSE06 value, and a positive one lies on the side away from zero. With p or d spin, much of r²SCAN's and PBEsol's difference from HSE06 in a is this error in the core's treatment, so b and the atoms' spins compare the functionals more fairly. The field gradients weren't tested in that way. Quadrupole couplings of B, Zn, Ga, Ge and In may be somewhat off. Searching 61 defects again, with three times the random moves, found a lower state at 7 of their 183 stable charges (4%).", "definitions": "Couplings are for H = S·A·I, with the state's whole spin S, and include the sign of the isotope's magnetic moment. The isotropic part a is the contact term. The axial part b is half of the dipolar principal value of largest size, so an axial tensor has a + 2b along its axis and a − b across it. At g = 2, 28.0 MHz splits a line by 1 mT. Vzz is the electric field gradient's principal value of largest size, and η is |Vxx − Vyy|/|Vzz|. In the methods other than HSE06, b and Vzz are from the principal values whose axes lie nearest to HSE06's. An atom's spin is the net spin, in electrons, of all the space that is nearer to it than to any other atom, so a vacancy's is shared among its neighbours. The parts by angular momentum are those within its PAW sphere, which misses much of a diffuse orbital and can take in some of a neighbour's. Places are in Å from the defect's middle. They and the axes are in the Cartesian frame of the primitive cell below. A small v is a vacancy.", "structure_in_HSE06": {"in_words": "One As lies on a 4-fold site of C, with 1 N at 1.71 Å and 3 C at 1.77 to 1.78 Å. One N lies 0.33 Å from a 4-fold site of C, with 2 C at 1.44 Å and 1 As at 1.71 Å. Those two atoms are 1.71 Å apart.", "atoms_as_element_x_y_z_spin": ["As -0.43 0.60 -0.43 0.00", "N 0.43 -0.60 0.43 0.17", "C 1.33 -1.26 -0.47 0.00", "C -0.47 -1.26 1.33 0.00", "C -1.45 1.63 0.58 0.00", "C 0.59 1.63 -1.45 0.00", "C -1.47 -0.40 -1.47 0.00", "C 1.48 0.81 1.48 0.60"]}, "spin_on_all_atoms_by_element": {"HSE06": {"As": 0.0, "C": 0.83, "N": 0.17}, "DD-PBE0": {"As": 0.01, "C": 0.83, "N": 0.17}, "r²SCAN": {"As": 0.0, "C": 0.84, "N": 0.16}, "PBEsol": {"As": 0.01, "C": 0.82, "N": 0.17}}, "isotopes": {"¹⁴N": {"I": "1", "γ/2π_MHz/T": 3.078, "Q_barn": 0.02044, "natural_abundance_percent": 99.632, "tests_on_radicals": {"with s-like spin": {"all_electron_a_in_HSE06_MHz": 127, "VASP's_error_percent": {"HSE06": 2, "r²SCAN": 13, "PBEsol": 5}}, "with pure p spin": {"all_electron_a_in_HSE06_MHz": 26.2, "VASP's_error_percent": {"HSE06": 6, "r²SCAN": 67, "PBEsol": 22}}, "VASP's_error_in_b_in_HSE06_percent": 3}}, "⁷⁵As": {"I": "3/2", "γ/2π_MHz/T": 7.315, "Q_barn": 0.314, "natural_abundance_percent": 100.0, "tests_on_radicals": {"with s-like spin": {"all_electron_a_in_HSE06_MHz": 1127, "VASP's_error_percent": {"HSE06": 2, "r²SCAN": -3, "PBEsol": 3}}, "with pure p spin": {"all_electron_a_in_HSE06_MHz": -25.0, "VASP's_error_percent": {"HSE06": 43, "r²SCAN": 218, "PBEsol": -30}}, "VASP's_error_in_b_in_HSE06_percent": 1}}, "¹³C": {"I": "1/2", "γ/2π_MHz/T": 10.708, "natural_abundance_percent": 1.07, "tests_on_radicals": {"with s-like spin": {"all_electron_a_in_HSE06_MHz": 288, "VASP's_error_percent": {"HSE06": 1, "r²SCAN": 9, "PBEsol": 5}}, "with pure p spin": {"all_electron_a_in_HSE06_MHz": 83.2, "VASP's_error_percent": {"HSE06": 5, "r²SCAN": 40, "PBEsol": 19}}, "VASP's_error_in_b_in_HSE06_percent": 3}}}, "about_the_shells": "No symmetry was imposed on the runs. The approximate point group has those of the crystal's operations that keep the nearby atoms within 0.07 Å (0.2 Å in a flexible network, if its bonds match), and the main spins and their couplings within 15%, in HSE06 or on a mesh if one was run. Spins and tensors are averaged over it, since the supercell and its k-point often have less symmetry than the defect. Where they split like nuclei by more than that, the group found is too low. A shell is the nuclei of one element that lie about as far from the defect's middle and whose principal values match within about 5% of the largest, by symmetry or by chance. Its values are their mean, and its place, neighbours and axis are those of one of them. Only the defect's own atoms, those with the most spin and the most strongly coupled are given, and none that lies nearly as close to the defect's image in the next cell. The values are for one frozen structure, whose spin can be gathered on fewer atoms than ESR finds. A real centre that hops or tunnels between like distortions shows their average, and one on another of the host's sites may differ.", "approximate_point_group": "Cs", "shells": [{"nucleus": "¹⁴N", "count": 1, "role": "the defect's own", "place_Å": "0.43 -0.60 0.43", "from_the_nearest_atom_with_the_most_spin_Å": 2.05, "neighbours": "2 C at 1.44 Å and 1 As at 1.71 Å", "spin_on_each_atom": {"HSE06": 0.166, "DD-PBE0": 0.166, "r²SCAN": 0.16, "PBEsol": 0.169}, "spin_in_its_sphere_in_HSE06": {"s": 0.031, "p": 0.11}, "isotropic_a_MHz": {"HSE06": 99.3, "DD-PBE0": 98.8, "r²SCAN": 99.7, "PBEsol": 100}, "core's_part_of_a_in_HSE06_MHz": -7.63, "axial_b_MHz": {"HSE06": 9.25, "DD-PBE0": 9.19, "r²SCAN": 8.96, "PBEsol": 8.84}, "principal_values_in_HSE06_MHz": [118, 90.2, 90.0], "axis_of_b_in_HSE06": "0.49 0.72 0.49", "quadrupole_coupling_eQVzz/h_MHz": {"HSE06": -5.06, "DD-PBE0": -4.98, "r²SCAN": -5.08, "PBEsol": -4.49}, "η_in_HSE06": 0.15}, {"nucleus": "⁷⁵As", "count": 1, "role": "the defect's own", "place_Å": "-0.43 0.60 -0.43", "from_the_nearest_atom_with_the_most_spin_Å": 2.71, "neighbours": "1 N at 1.71 Å and 3 C at 1.77 to 1.78 Å", "spin_on_each_atom": {"HSE06": 0.004, "DD-PBE0": 0.005, "r²SCAN": 0.004, "PBEsol": 0.009}, "spin_in_its_sphere_in_HSE06": {"p": -0.002, "d": 0.002}, "isotropic_a_MHz": {"HSE06": -1.66, "DD-PBE0": -2.13, "r²SCAN": 2.1, "PBEsol": -4.35}, "axial_b_MHz": {"HSE06": -1.4, "DD-PBE0": -1.15, "r²SCAN": -1.45, "PBEsol": -0.56}, "principal_values_in_HSE06_MHz": [-4.45, -1.54, 1.02], "quadrupole_coupling_eQVzz/h_MHz": {"HSE06": 110, "DD-PBE0": 110, "r²SCAN": 110, "PBEsol": 108}, "η_in_HSE06": 0.02}, {"nucleus": "¹³C", "count": 1, "role": "the one with the most spin in HSE06", "place_Å": "1.48 0.81 1.48", "neighbours": "3 C at 1.48 to 1.49 Å", "spin_on_each_atom": {"HSE06": 0.604, "DD-PBE0": 0.589, "r²SCAN": 0.605, "PBEsol": 0.526}, "spin_in_its_sphere_in_HSE06": {"s": 0.036, "p": 0.392}, "isotropic_a_MHz": {"HSE06": 169, "DD-PBE0": 156, "r²SCAN": 211, "PBEsol": 120}, "core's_part_of_a_in_HSE06_MHz": -86.4, "axial_b_MHz": {"HSE06": 71.9, "DD-PBE0": 70.6, "r²SCAN": 74.5, "PBEsol": 62.9}, "principal_values_in_HSE06_MHz": [313, 97.5, 96.6], "axis_of_b_in_HSE06": "0.57 0.59 0.57"}, {"nucleus": "¹³C", "count": 2, "place_Å": "3.14 2.44 1.33", "from_the_nearest_atom_with_the_most_spin_Å": 2.33, "neighbours": "4 C at 1.53 to 1.55 Å", "spin_on_each_atom": {"HSE06": 0.034, "DD-PBE0": 0.034, "r²SCAN": 0.035, "PBEsol": 0.034}, "spin_in_its_sphere_in_HSE06": {"s": 0.006, "p": 0.017}, "isotropic_a_MHz": {"HSE06": 39.9, "DD-PBE0": 39.2, "r²SCAN": 42.6, "PBEsol": 37.2}, "core's_part_of_a_in_HSE06_MHz": -2.91, "axial_b_MHz": {"HSE06": 3.8, "DD-PBE0": 3.75, "r²SCAN": 3.87, "PBEsol": 3.5}, "principal_values_in_HSE06_MHz": [47.5, 36.3, 36.0], "axis_of_b_in_HSE06": "0.60 0.59 0.54"}, {"nucleus": "¹³C", "count": 1, "place_Å": "3.13 0.63 3.13", "from_the_nearest_atom_with_the_most_spin_Å": 2.34, "neighbours": "4 C at 1.53 to 1.55 Å", "spin_on_each_atom": {"HSE06": 0.021, "DD-PBE0": 0.021, "r²SCAN": 0.022, "PBEsol": 0.021}, "spin_in_its_sphere_in_HSE06": {"s": 0.003, "p": 0.01}, "isotropic_a_MHz": {"HSE06": 24.5, "DD-PBE0": 24.0, "r²SCAN": 26.6, "PBEsol": 22.5}, "core's_part_of_a_in_HSE06_MHz": -1.69, "axial_b_MHz": {"HSE06": 2.41, "DD-PBE0": 2.37, "r²SCAN": 2.45, "PBEsol": 2.15}, "principal_values_in_HSE06_MHz": [29.3, 22.4, 21.8], "axis_of_b_in_HSE06": "0.62 0.48 0.62"}, {"nucleus": "¹³C", "count": 2, "place_Å": "0.45 1.56 2.25", "from_the_nearest_atom_with_the_most_spin_Å": 1.48, "neighbours": "4 C at 1.48 to 1.55 Å", "spin_on_each_atom": {"HSE06": -0.002, "DD-PBE0": 0.0, "r²SCAN": -0.005, "PBEsol": 0.007}, "spin_in_its_sphere_in_HSE06": {"s": -0.004, "p": -0.017}, "isotropic_a_MHz": {"HSE06": -27.1, "DD-PBE0": -24.9, "r²SCAN": -27.6, "PBEsol": -18.9}, "core's_part_of_a_in_HSE06_MHz": 3.11, "axial_b_MHz": {"HSE06": 1.13, "DD-PBE0": 1.18, "r²SCAN": 1.1, "PBEsol": 1.27}, "principal_values_in_HSE06_MHz": [-28.8, -27.6, -24.8], "axis_of_b_in_HSE06": "-0.57 0.56 0.60"}, {"nucleus": "¹³C", "count": 1, "place_Å": "2.23 -0.24 2.23", "from_the_nearest_atom_with_the_most_spin_Å": 1.49, "neighbours": "4 C at 1.49 to 1.55 Å", "spin_on_each_atom": {"HSE06": -0.007, "DD-PBE0": -0.006, "r²SCAN": -0.01, "PBEsol": 0.0}, "spin_in_its_sphere_in_HSE06": {"s": -0.003, "p": -0.016}, "isotropic_a_MHz": {"HSE06": -17.3, "DD-PBE0": -14.8, "r²SCAN": -16.9, "PBEsol": -7.29}, "core's_part_of_a_in_HSE06_MHz": 3.31, "axial_b_MHz": {"HSE06": 0.73, "DD-PBE0": 0.8, "r²SCAN": 0.74, "PBEsol": 0.9}, "principal_values_in_HSE06_MHz": [-18.7, -17.4, -15.8]}, {"nucleus": "¹³C", "count": 2, "place_Å": "4.02 3.31 0.44", "from_the_nearest_atom_with_the_most_spin_Å": 3.71, "neighbours": "4 C at 1.53 to 1.54 Å", "spin_on_each_atom": {"HSE06": 0.01, "DD-PBE0": 0.01, "r²SCAN": 0.011, "PBEsol": 0.011}, "spin_in_its_sphere_in_HSE06": {"s": 0.002, "p": 0.005}, "isotropic_a_MHz": {"HSE06": 12.7, "DD-PBE0": 12.9, "r²SCAN": 14.2, "PBEsol": 14.2}, "core's_part_of_a_in_HSE06_MHz": -0.84, "axial_b_MHz": {"HSE06": 1.31, "DD-PBE0": 1.31, "r²SCAN": 1.39, "PBEsol": 1.28}, "principal_values_in_HSE06_MHz": [15.3, 11.5, 11.3], "axis_of_b_in_HSE06": "0.60 0.60 -0.53"}], "agreement_between_methods": {"about": "Each is against HSE06. The overlap is 1 − Σ|s − s′|/Σ(|s| + |s′|) over all atoms, and is 1 where their spins are the same. The counts and the mean are over the shells above that have a principal value of 5 MHz or more in HSE06, and the mean is of the changes' sizes, in the principal value whose axis lies nearest to that of HSE06's largest.", "DD-PBE0": {"overlap_of_the_atoms'_spins": 0.98, "shells_with_the_same_sign_of_a": "7 of 7", "same_strongest_shell": true, "mean_change_in_the_largest_principal_value_percent": 4}, "r²SCAN": {"overlap_of_the_atoms'_spins": 0.98, "shells_with_the_same_sign_of_a": "7 of 7", "same_strongest_shell": true, "mean_change_in_the_largest_principal_value_percent": 6}, "PBEsol": {"overlap_of_the_atoms'_spins": 0.92, "shells_with_the_same_sign_of_a": "7 of 7", "same_strongest_shell": true, "mean_change_in_the_largest_principal_value_percent": 18}}, "host_crystal": {"space_group": "Fd-3m", "primitive_cell_Å": ["0.0000 1.7799 -1.7799", "-1.7799 -1.7799 0.0000", "0.0000 1.7799 1.7799"], "supercell_matrix": [[-3, 0, 3], [-3, 0, -3], [-3, -6, -3]], "nearest_image_Å": 10.7}, "run_times": ["a rough start in PBEsol or PBEsol+U, an HSE06 relaxation, and the couplings in HSE06 and then in the three other methods, in VASP (216 atoms): 3,374 s on 16 vCPUs (AMD EPYC)."]}